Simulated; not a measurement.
{"material": "amorphous SiO₂/largely crystalline HfO₂ with an oxide layer of 75% La and 25% Dy", "family": "dipole layers between amorphous silica and largely crystalline hafnia", "design": {"dopant": "La", "codopant": "Dy", "share": 25}, "added_cations_1e14_per_cm2": {"Dy": 1.81, "La": 5.44}, "method": "Learned potentials made this structure. NEP89 quenched the two films, and PET-MAD relaxed them, and then, with every mass set to 25 u, melted the middle of the stack at 5000 K, held it at 3200 K for 4.5 ps, cooled it to 1400 K in 9 ps and then to 100 K, and relaxed it. r²SCAN in our DFT code at 500 eV (PAW, Γ point, dipole correction) then relaxed it for up to 12 steps, towards 0.12 eV/Å. Atoms tagged 0 stayed where the potentials put them, and those tagged 2 moved as one body. The undoped stacks' and crystalline oxides' values were calculated beforehand in our DFT code, with the same PAW files. A threshold shift is the vacuum step of a blank, which is the same stack with a layer of HfO₂, less this stack's. The learned potential is poor for open 4f shells, so it melted Y in place of Dy, and only the DFT relaxation tells the two apart. There Dy is trivalent, with its 4f electrons held in the core, so their levels are left out of the gap.", "check_against_measurements": "This method missed its check: for six elements, differences between mean shifts were 0.32 V off, where 0.25 was allowed and predicting no change gives 0.44. That supports a large change's direction, and not its size. The other quantities are unchecked. Measured with Dy alone, in other stacks: about −0.25 V from a 1 nm cap, of which an unknown share reached the interface (Van Elshocht et al., Journal of Vacuum Science and Technology B 27, 209, 2009).", "limits": "There is no silicon channel, gate metal or fixed charge, and the layer was put at the interface by hand. The potentials have no explicit long-range electrostatics. PET-MAD's energies favour large dipoles more than r²SCAN's do, so it probably exaggerates differences between layers. The slab's free faces can set its gap. The melt's height is fixed by an assumed volume for each oxide, which the added thickness mostly repeats.", "note": "This is one small glass. Its step scatters from glass to glass by 0.6 to 1.2 V, depending on the layer, so only the mean of many is a prediction. A state's shares are as our DFT code divides it among the atoms, and another division would give other shares.", "caution": "Some of these results are doubtful; see the notes after them.", "zero_of_the_shifts": "The blank only adds HfO₂ to HfO₂, which should shift nothing, yet its vacuum step lies 0.26 ± 0.05 V from that of the stack with no layer, for an unknown cause. So the zero of these shifts is unsure by about that much, and those from the blank were mostly more negative than the measured ones.", "threshold_shift_of_all_cells_V": {"mean": -0.62, "standard_error": 0.06, "cells": 127, "mean_from_the_stack_with_no_layer": -0.359}, "r2SCAN": {"vacuum_step_hafnia_less_silica_eV": -0.275, "slab_gap_eV": 4.072, "highest_filled_state_shares": {"O": 0.95, "Si": 0.0, "Hf": 0.05, "Dy": 0.0, "La": 0.0}, "lowest_empty_state_shares": {"O": 0.62, "Si": 0.22, "Hf": 0.05, "Dy": 0.02, "La": 0.08}, "threshold_shift_V": -0.609, "largest_force_left_eV_per_angstrom": 0.425, "dopants": {"Dy": {"effective_coordination_number": 5.82, "oxygen_bond_angstrom": 2.286, "share_of_its_oxygens_on_Si": 0.33, "share_of_its_oxygens_on_Hf": 0.58}, "La": {"effective_coordination_number": 5.29, "oxygen_bond_angstrom": 2.408, "share_of_its_oxygens_on_Si": 0.36, "share_of_its_oxygens_on_Hf": 0.56}}, "Si_O_Si_bridges": 43, "oxygens_on_one_Si": 9, "O_O_bonds": 0}, "structure_from_the_learned_potentials": {"cell_angstrom": [10.5, 10.5, 29.0], "elements": "O Si O O O O Si O O O Si O O Si O O Si Si Si O O Si O O O Si Si O Si O O O Si O O Si Si O O Si O Si O Si O O O O Si Si O O Si O O Si O O Si O O O O O O O Si O O O Si O O O Hf O O O O O Hf O O Hf O O Hf O O O Hf O O O Hf O O O Hf O Hf O O O O O O O O O O O Hf O O Hf Hf Hf O O Hf O O Hf Hf Hf Hf Hf Hf Hf O O O Hf Hf Hf O O O O O O Hf O O Dy O O La La O La O La O O La O O O Dy La O O", "tags": "01001000101100110111010010110011010010011000100000010010000101110110111111221222111211221221211221211122211212222211212222212122211111112111121211111111111111111111", "positions_angstrom": [[7.891, 5.193, 6.162], [9.263, 1.226, 10.372], [6.822, 0.282, 7.892], [1.609, 0.13, 7.843], [4.1, 2.702, 9.628], [0.536, 1.276, 5.721], [8.693, 3.921, 6.827], [8.406, 7.182, 7.864], [4.98, 8.793, 11.781], [0.491, 7.145, 7.756], [9.32, 4.588, 9.908], [7.91, 1.901, 9.691], [2.058, 3.404, 5.213], [9.74, 7.282, 8.802], [9.697, 6.142, 9.921], [6.753, 8.553, 9.664], [4.563, 2.6, 8.101], [9.796, 8.635, 14.195], [1.578, 4.644, 10.97], [8.139, 4.383, 11.04], [5.439, 8.671, 7.596], [8.941, 8.817, 11.289], [3.94, 5.146, 5.074], [1.858, 6.798, 5.483], [2.421, 5.453, 9.723], [4.308, 0.776, 5.772], [7.207, 5.302, 12.173], [9.954, 8.609, 12.547], [6.03, 9.64, 8.746], [7.02, 7.79, 5.69], [6.157, 0.394, 12.395], [1.94, 1.392, 10.057], [7.302, 1.797, 8.158], [9.687, 8.528, 9.833], [4.41, 7.724, 5.328], [0.564, 7.515, 6.16], [6.13, 7.829, 10.998], [9.622, 7.086, 5.532], [4.414, 2.258, 5.024], [3.143, 2.135, 10.793], [8.644, 10.381, 11.012], [1.221, 1.483, 8.645], [6.127, 2.892, 8.199], [3.434, 6.524, 5.81], [6.162, 4.254, 12.868], [3.928, 3.719, 7.146], [5.436, 10.142, 5.415], [4.317, 1.161, 7.364], [8.194, 6.815, 6.283], [3.628, 3.622, 5.558], [8.135, 2.38, 6.874], [1.109, 5.488, 12.21], [0.884, 2.815, 6.142], [3.536, 6.479, 7.42], [10.17, 1.24, 9.038], [1.424, 10.497, 6.221], [8.848, 4.271, 8.387], [2.868, 0.084, 5.484], [5.616, 8.594, 5.979], [0.292, 3.926, 10.199], [0.703, 9.109, 5.902], [8.264, 5.789, 13.252], [2.576, 3.449, 11.529], [5.112, 10.499, 9.79], [10.112, 3.799, 6.053], [3.781, 0.985, 11.755], [3.498, 6.392, 9.021], [1.507, 2.741, 7.658], [6.227, 6.242, 11.287], [7.551, 8.203, 11.858], [4.995, 10.408, 11.415], [4.496, 7.223, 9.831], [10.097, 3.337, 20.022], [7.255, 9.0, 20.06], [10.137, 0.589, 22.447], [8.39, 9.973, 22.16], [8.267, 0.771, 18.188], [6.638, 9.651, 23.972], [8.388, 7.249, 21.968], [8.385, 2.0, 21.961], [10.146, 4.789, 18.549], [3.084, 0.756, 20.266], [9.956, 7.223, 15.0], [4.886, 8.504, 23.549], [10.095, 6.327, 20.191], [8.972, 2.819, 14.132], [1.386, 8.505, 23.553], [1.386, 4.727, 22.163], [5.075, 3.839, 18.869], [4.886, 9.974, 22.157], [8.386, 3.25, 23.547], [5.793, 7.495, 15.313], [8.387, 4.724, 22.16], [9.772, 1.927, 11.719], [8.149, 7.328, 19.682], [3.138, 1.958, 23.916], [3.141, 7.209, 23.925], [3.014, 3.297, 20.112], [6.637, 5.838, 22.451], [3.513, 9.256, 16.563], [1.282, 2.749, 16.481], [10.211, 0.783, 20.236], [4.884, 4.726, 22.161], [6.633, 7.21, 23.92], [6.636, 1.958, 23.914], [3.018, 6.044, 20.209], [4.306, 5.936, 17.424], [4.883, 7.251, 21.965], [6.211, 2.05, 14.862], [4.884, 2.0, 21.96], [10.133, 1.957, 23.919], [1.386, 9.975, 22.16], [3.136, 0.589, 22.445], [1.383, 7.253, 21.97], [1.398, 2.898, 14.471], [8.542, 1.966, 19.851], [8.388, 8.503, 23.551], [3.104, 4.707, 18.526], [3.135, 9.651, 23.973], [1.383, 2.002, 21.963], [4.885, 3.25, 23.546], [10.138, 9.65, 23.976], [10.134, 7.208, 23.929], [1.462, 7.202, 19.833], [10.136, 5.84, 22.454], [1.348, 2.091, 19.854], [1.385, 3.253, 23.549], [6.638, 0.587, 22.445], [3.135, 5.841, 22.453], [3.232, 10.149, 18.327], [6.488, 9.484, 16.8], [8.58, 5.858, 17.98], [6.598, 1.201, 20.263], [6.576, 5.07, 18.35], [6.498, 10.143, 18.692], [4.692, 2.166, 19.906], [6.636, 4.399, 23.974], [6.902, 5.812, 20.258], [1.344, 3.548, 18.386], [4.861, 0.993, 18.282], [1.664, 8.932, 18.908], [10.136, 4.398, 23.976], [4.875, 7.815, 17.098], [3.134, 4.399, 23.976], [0.327, 9.767, 14.704], [0.084, 1.356, 13.834], [8.294, 9.134, 14.699], [7.93, 3.451, 18.613], [10.28, 4.999, 14.048], [4.932, 4.055, 15.133], [6.577, 7.134, 18.052], [6.039, 9.694, 14.565], [9.042, 8.351, 18.037], [8.057, 2.508, 16.321], [6.699, 4.547, 16.346], [1.321, 5.999, 18.234], [10.381, 9.965, 17.346], [1.691, 1.107, 17.936], [10.218, 4.114, 16.544], [3.169, 3.598, 16.633], [7.971, 7.373, 16.298], [7.34, 2.327, 12.616], [4.736, 8.94, 18.872], [10.237, 1.422, 16.094]]}, "structure_after_r2SCAN": {"cell_angstrom": [10.5, 10.5, 29.0], "elements": "O Si O O O O Si O O O Si O O Si O O Si Si Si O O Si O O O Si Si O Si O O O Si O O Si Si O O Si O Si O Si O O O O Si Si O O Si O O Si O O Si O O O O O O O Si O O O Si O O O Hf O O O O O Hf O O Hf O O Hf O O O Hf O O O Hf O O O Hf O Hf O O O O O O O O O O O Hf O O Hf Hf Hf O O Hf O O Hf Hf Hf Hf Hf Hf Hf O O O Hf Hf Hf O O O O O O Hf O O Dy O O La La O La O La O O La O O O Dy La O O", "tags": "01001000101100110111010010110011010010011000100000010010000101110110111111221222111211221221211221211122211212222211212222212122211111112111121211111111111111111111", "positions_angstrom": [[7.891, 5.193, 6.162], [9.296, 1.313, 10.302], [6.822, 0.282, 7.892], [1.609, 0.13, 7.843], [4.068, 2.683, 9.621], [0.536, 1.276, 5.721], [8.693, 3.921, 6.827], [8.406, 7.182, 7.864], [5.317, 8.978, 11.911], [0.491, 7.145, 7.756], [9.345, 4.62, 9.88], [7.931, 1.988, 9.668], [2.058, 3.404, 5.213], [9.74, 7.282, 8.802], [9.693, 6.176, 9.935], [6.811, 8.605, 9.692], [4.563, 2.6, 8.101], [10.304, 9.218, 13.992], [1.621, 4.631, 10.883], [8.167, 4.459, 11.003], [5.439, 8.671, 7.596], [9.247, 8.992, 11.22], [3.94, 5.146, 5.074], [1.858, 6.798, 5.483], [2.468, 5.291, 9.608], [4.308, 0.776, 5.772], [7.417, 5.49, 12.144], [10.38, 8.958, 12.361], [6.03, 9.64, 8.746], [7.02, 7.79, 5.69], [6.242, 0.775, 12.31], [1.929, 1.328, 10.053], [7.302, 1.797, 8.158], [9.842, 8.575, 9.75], [4.41, 7.724, 5.328], [0.564, 7.515, 6.16], [6.5, 8.071, 11.19], [9.622, 7.086, 5.532], [4.414, 2.258, 5.024], [3.132, 2.083, 10.775], [8.692, 10.444, 10.843], [1.221, 1.483, 8.645], [6.127, 2.892, 8.199], [3.434, 6.524, 5.81], [6.412, 4.483, 12.934], [3.928, 3.719, 7.146], [5.436, 10.142, 5.415], [4.317, 1.161, 7.364], [8.194, 6.815, 6.283], [3.628, 3.622, 5.558], [8.135, 2.38, 6.874], [1.257, 5.609, 12.051], [0.884, 2.815, 6.142], [3.536, 6.479, 7.42], [10.158, 1.311, 8.948], [1.424, 10.497, 6.221], [8.848, 4.271, 8.387], [2.868, 0.084, 5.484], [5.616, 8.594, 5.979], [0.3, 3.948, 10.154], [0.703, 9.109, 5.902], [8.561, 5.988, 13.12], [2.472, 3.351, 11.523], [5.149, 10.529, 9.803], [10.112, 3.799, 6.053], [3.78, 0.968, 11.761], [3.413, 6.44, 9.02], [1.507, 2.741, 7.658], [6.396, 6.476, 11.337], [7.935, 8.342, 11.905], [5.122, 10.552, 11.434], [4.176, 7.431, 9.894], [10.963, 3.813, 19.934], [7.974, 9.438, 19.995], [11.017, 1.081, 22.28], [9.27, 10.465, 21.993], [9.094, 1.247, 18.063], [7.518, 10.143, 23.804], [9.268, 7.741, 21.8], [9.265, 2.491, 21.793], [10.908, 5.264, 18.435], [3.958, 1.265, 20.076], [10.462, 7.811, 14.827], [5.767, 8.995, 23.382], [10.944, 6.822, 20.053], [9.557, 3.242, 14.003], [2.266, 8.997, 23.385], [2.266, 5.218, 21.995], [5.896, 4.389, 18.679], [5.766, 10.466, 21.99], [9.266, 3.742, 23.379], [6.478, 7.943, 15.261], [9.268, 5.216, 21.993], [9.895, 1.965, 11.636], [8.988, 7.833, 19.595], [4.018, 2.45, 23.749], [4.021, 7.701, 23.758], [3.847, 3.79, 19.92], [7.517, 6.33, 22.284], [4.494, 9.906, 16.32], [1.98, 3.256, 16.291], [11.079, 1.245, 20.064], [5.765, 5.218, 21.994], [7.514, 7.702, 23.752], [7.516, 2.45, 23.747], [3.863, 6.554, 19.991], [4.813, 6.438, 17.053], [5.763, 7.742, 21.798], [6.941, 2.191, 14.871], [5.765, 2.492, 21.793], [11.013, 2.449, 23.752], [2.266, 10.467, 21.992], [4.016, 1.081, 22.278], [2.264, 7.744, 21.803], [1.96, 3.522, 14.325], [9.423, 2.431, 19.717], [9.268, 8.994, 23.384], [3.845, 5.192, 18.347], [4.016, 10.143, 23.805], [2.263, 2.494, 21.795], [5.765, 3.742, 23.379], [11.018, 10.141, 23.808], [11.014, 7.699, 23.761], [2.304, 7.702, 19.652], [11.016, 6.332, 22.287], [2.191, 2.588, 19.688], [2.265, 3.744, 23.381], [7.519, 1.079, 22.277], [4.016, 6.332, 22.286], [4.077, 10.721, 18.143], [7.317, 9.878, 16.754], [9.406, 6.444, 17.861], [7.463, 1.711, 20.109], [7.512, 5.505, 18.256], [7.32, 10.607, 18.606], [5.551, 2.702, 19.738], [7.516, 4.89, 23.807], [7.8, 6.271, 20.14], [2.109, 4.044, 18.222], [5.742, 1.515, 18.128], [2.544, 9.396, 18.64], [11.016, 4.89, 23.809], [5.59, 8.246, 17.035], [4.015, 4.89, 23.809], [0.94, 10.302, 14.346], [0.72, 1.912, 13.599], [8.851, 9.78, 14.519], [8.878, 3.966, 18.498], [10.638, 5.473, 14.012], [5.583, 4.856, 15.188], [7.25, 7.515, 17.944], [6.409, 10.308, 14.657], [9.762, 8.938, 17.973], [8.775, 2.881, 16.204], [7.518, 4.986, 16.263], [2.097, 6.487, 18.082], [11.183, 10.45, 17.212], [2.488, 1.596, 17.77], [10.904, 4.582, 16.436], [3.914, 4.007, 16.488], [8.611, 8.032, 16.194], [7.704, 2.542, 12.701], [5.489, 9.448, 18.751], [11.011, 1.876, 15.915]]}, "notes_on_the_results": {"known_limit": "Where our DFT code holds a lanthanide's 4f shell in the core, it uses pslibrary's PAW files with an added f projector. That projector was set by agreement with VASP, so a repeat in VASP isn't wholly independent. "}, "run_times": ["melt and quench of 2 cells with the learned potential PET-MAD, 64 runs (164 atoms): 2,838 to 6,521 s each on 4 vCPUs (AMD EPYC, Intel Xeon).", "r²SCAN relaxation in our DFT code, 127 runs (164 atoms): 148 to 838 s each on 16 vCPUs (AMD EPYC, Intel Xeon).", "HSE06 single point in our DFT code, 4 runs (164 atoms): 502 to 893 s each on 16 vCPUs (AMD EPYC, Intel Xeon)."]}